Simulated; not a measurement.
{"formula": "BaLaSb2Se6", "space_group": "P2_1/c", "property": "Bader charges", "method": {"name": "r²SCAN+rVV10, with Bader's analysis of the density", "program": "our DFT code", "known_error": "In our tests on over 100 crystals, our DFT code's and VASP's mean charges of an element differed by 0.01 e in the median, and by about 0.3 e at most, in perchlorates, where our DFT code's match a calculation with all the electrons."}, "notes": ["Sites are numbered by element in the order of the structure's list, and are given only where an element's atoms differ by 0.05 e or more.", "A Bader charge is not an oxidation state: in a salt it's usually smaller, and in an alloy it also counts how the atoms share the space.", "Our own script averages the atoms' charges, and gives any maximum of the density on a bond between two like atoms of a non-metal or metalloid to those atoms.", "The values leave out spin–orbit coupling.", "The remaining notes are on the crystal's structure and ground state.", "Without spin–orbit coupling, a narrow gap in r²SCAN+rVV10 of a compound of Sb, Te, Hg or Tl can be too wide as well as too narrow."], "structure": {"cell": {"a": 4.397, "b": 15.309, "c": 16.874, "beta": 92.68}, "sites": [["Ba", "4e", 0.2378, 0.2101, 0.3273], ["La", "4e", 0.2046, 0.1268, 0.5929], ["Sb", "4e", 0.202, 0.6304, 0.4732], ["Sb", "4e", 0.2303, 0.5263, 0.6967], ["Se", "4e", 0.1692, 0.5337, 0.2055], ["Se", "4e", 0.1943, 0.0875, 0.9104], ["Se", "4e", 0.2465, 0.1715, 0.1281], ["Se", "4e", 0.2686, 0.7086, 0.0226], ["Se", "4e", 0.2797, 0.6734, 0.7791], ["Se", "4e", 0.3269, 0.0137, 0.4418]], "relaxed_in": "r²SCAN+rVV10", "starting_structure": "a calculated one from the Materials Project"}, "values": {"mean_charges_e": {"Ba": 1.46, "La": 1.85, "Sb": 1.0, "Se": -0.88}, "charges_of_unlike_sites_e": {"Se1": -0.88, "Se2": -0.82, "Se3": -0.87, "Se4": -1.03, "Se5": -1.05, "Se6": -0.66}, "mean_basin_volumes_Å3": {"Ba": 27.0, "La": 21.2, "Sb": 24.2, "Se": 31.2}}, "ground_state": {"method": "r²SCAN+rVV10", "program": "our DFT code", "energy_above_hull_meV_per_atom": 0, "magnetic_order": "none"}, "run_times": {"this_property": ["Our DFT code, r²SCAN+rVV10 single point with Bader charges (40 atoms, 40 k-points): 72 s on 16 vCPUs (AMD EPYC)."]}}